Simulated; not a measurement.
{"formula": "KCaPO4", "space_group": "Pnma", "property": "spin–orbit splittings at the band edges", "method": {"name": "r²SCAN with spin–orbit coupling", "program": "dft", "known_error": "In our tests on 11 semiconductors with no atom heavier than tellurium, r²SCAN's split-off energies were typically 5% under the measured ones (in Carrier and Wei, arXiv:cond-mat/0403409), while its gaps are usually too narrow, and its spin splittings have had only one test against measurement (Sakano et al., arXiv:1205.3005)."}, "notes": ["The bands, and so the gap, were made self-consistent with spin–orbit coupling, with no atom moved.", "The crystal has an inversion, which with time reversal keeps every level twofold, so no band's spins are split.", "The remaining notes are on the crystal's structure and ground state.", "The gap in r²SCAN is typically 20 to 30% too narrow, by our tests."], "values": {"r²SCAN_gap_without_the_coupling_eV": 6.14, "r²SCAN_gap_with_the_coupling_eV": 6.14, "valence_top_at": "Γ", "conduction_bottom_at": "Γ", "valence_spin_splitting_meV": 0, "valence_spin_splitting_coefficient_α_eV_Å": 0, "conduction_spin_splitting_meV": 0, "conduction_spin_splitting_coefficient_α_eV_Å": 0}, "structure": {"cell": {"a": 7.079, "b": 5.478, "c": 9.307}, "sites": [["K", "4c", 0.151, 0.25, 0.0848], ["Ca", "4c", 0.001, 0.25, 0.6992], ["P", "4c", 0.2218, 0.25, 0.4194], ["O", "4c", 0.0067, 0.25, 0.4356], ["O", "4c", 0.3103, 0.25, 0.572], ["O", "8d", 0.2157, 0.5184, 0.8366]], "relaxed_in": "r²SCAN", "starting_structure": "a guess, made by putting other elements into another crystal's structure, and relaxing or resizing it with learned potentials"}, "ground_state": {"method": "r²SCAN", "program": "dft", "energy_above_hull_meV_per_atom": 0, "magnetic_order": "none"}, "notes_on_the_results": {"notes": ["Without the coupling, neither edge is a threefold level that lies clear of the other bands, so no split-off energy is given."]}, "run_times": {"this_property": ["r²SCAN+SOC single point with band energies (28 atoms, 36 k-points, with a search for the band edges over many further k-points): 13 s on 16 vCPUs (AMD EPYC)."]}}